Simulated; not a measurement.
{"formula": "SnSe2", "space_group": "P-3m1", "property": "doping limits", "method": {"name": "r²SCAN+rVV10 supercells of the charged native defects, at one k-point, corrected for their size, and set against HSE06's band edges", "program": "VASP 6.6.1, with our DFT code for the band edges and the permittivity, and pydefect 0.10.1 for the correction", "known_error": "Where two crystals' limits differed by 0.75 eV or more, the one with the lower value had reached the higher measured carrier density in 26 of 26 p-type pairs, mostly against three oxides, and 36 of 47 n-type ones, and in wide gaps the limits can be too hopeful by 0.7 eV or more."}, "notes": ["The limits are from vacancies of Sn and Se; interstitial Sn and Se; the antisites Se on Sn and Sn on Se. Net charges are in brackets, with any spin. With its electrons paired, each is taken at its usual charges. Unpaired electrons are tried where one of those states has a level for them. A listed state needn't be the defect's stable one anywhere in the gap, and at a high charge may include carriers that the host traps beside it. The supercell has 54 atoms, and its images lie 11.5 Å apart. There, at one mean-value k-point, away from Γ, VASP relaxed 27 defect structures with PBEsol, and then, with r²SCAN+rVV10, each defect's best at each charge that it held. A relaxation stops, often at its first step in the second functional, once it is predicted to gain under 4 meV more in the first or 8 meV in the second, and that gain is counted. One that runs out of steps may have up to 50 meV left. The size correction (after Kumagai and Oba) uses a static permittivity of 8 to 21 by axis.", "A limit is the Fermi level at which the first of these native defects costs nothing, and says nothing of whether a dopant dissolves or is shallow."], "caution": "Some of these results are doubtful; see the notes after them.", "structure": {"cell": {"a": 3.825, "c": 6.232}, "sites": [["Sn", "1a", 0, 0, 0], ["Se", "2d", "1/3", "2/3", 0.2529]], "relaxed_in": "r²SCAN+rVV10", "starting_structure": "a measured one from the Crystallography Open Database"}, "values": {"host_band_gap_eV": 1.3, "p_type_limit_above_valence_band_eV": 0.34, "n_type_limit_below_conduction_band_eV": -0.97, "growth_for_these_limits": "the best for each doping"}, "ground_state": {"method": "r²SCAN+rVV10", "program": "our DFT code", "energy_above_hull_meV_per_atom": 0, "magnetic_order": "none"}, "notes_on_the_results": {"notes": ["Aligned by the mean electrostatic potential, HSE06's valence-band top lies 0.24 eV below r²SCAN+rVV10's, and its conduction-band bottom 0.16 eV above r²SCAN+rVV10's, whose gap is 0.90 eV with the supercell's settings. These values leave out spin–orbit coupling, which narrows the ground state's gap by 0.03 eV. The chemical potentials are bounded by the crystal's competing phases, calculated in our DFT code with r²SCAN+rVV10 at 0 K. Any lower form of its own formula is ignored.", "p-type limit: 0.34 eV, counted from the valence-band top into the gap. With the Fermi level there, interstitial Sn (4+) costs nothing. This is in the growth that favours p-type doping most, with chemical potentials, counted from the elements at 0 K, of −1.33 eV for Sn and 0.00 eV for Se, in equilibrium with elemental Se.", "In that growth, with the Fermi level at the valence-band top, the formation energies, in the order in which the donors would pin it, are −1.37 eV for interstitial Sn (4+), −0.84 eV for interstitial Sn (3+, spin 1/2), −0.33 eV for interstitial Sn (2+), 0.00 eV for the Se vacancy (2+) and 0.81 eV for the Se vacancy (+, spin 1/2). Interstitial Sn (4+) has 6 Se at 2.70 Å.", "n-type limit: −0.97 eV, counted from the conduction-band bottom into the gap, and so inside the band. Only with the Fermi level there would the Sn vacancy (4−) cost nothing. This is in the growth that favours n-type doping most, with chemical potentials, counted from the elements at 0 K, of −0.53 eV for Sn and −0.40 eV for Se, in equilibrium with solid Sn₂Se₃ (structure by analogy). The limit depends on how stable solid Sn₂Se₃ really is, for which only a predicted structure was used.", "In that growth, with the Fermi level at the conduction-band bottom, the formation energies, in the order in which the acceptors would pin it, are 3.90 eV for the Sn vacancy (4−), 3.59 eV for the Sn vacancy (3−, spin 1/2), 3.49 eV for the Sn vacancy (2−, spin 1) and 3.00 eV for the Sn vacancy (−, spin 1/2). Where a defect costs more at a greater charge, by these energies it never takes that charge with the Fermi level in the gap. Around the Sn vacancy (4−), its 6 nearest Se (at first 2.71 Å away) move about 0.05 Å outwards.", "Se on Sn (2+) and Se on Sn (+) are left out, since each doesn't hold that charge here, and takes electrons from the valence band or from distant atoms. The Se vacancy (2−), the Se vacancy (−), interstitial Se (2−), interstitial Se (−), Sn on Se (2−) and Sn on Se (−) are left out, since each doesn't hold that charge here, and gives electrons to the conduction band or to distant atoms. Whether a defect holds a charge was tested only in PBEsol or r²SCAN, so a state that is left out might be held with the Fermi level between r²SCAN's band edge and HSE06's. The n-type limit lies beyond r²SCAN's own band edge, so such a state could pin the Fermi level sooner. Far inside a band, a charge state that wasn't calculated can form first. So may one that the defect doesn't hold at the band's edge. Such a limit can therefore be too hopeful, by up to about 1 eV.", "The remaining notes are on the crystal's structure and ground state.", "At its size, the gap in r²SCAN+rVV10 is typically 20 to 40% too narrow, by our tests, and can be under half the real one."]}, "run_times": {"this_property": ["Our DFT code, r²SCAN single point, 2 runs (3 atoms): 4 s (144 k-points) and 5 s (576 k-points) on 4 vCPUs (AMD EPYC).", "Our DFT code, r²SCAN single point with band energies, 4 runs (3 atoms): from 4 s (320 k-points, bands at 36 k-points) to 6 s (320 k-points, bands at 192 k-points) on 4 vCPUs (AMD EPYC), summing to 19 s.", "Our DFT code, HSE06 single point with band energies (3 atoms, 240 k-points, bands at 5 k-points): 42 s on 16 vCPUs (AMD EPYC).", "Our DFT code, r²SCAN DFPT Γ-point phonons, permittivity and Born charges with their ground state (3 atoms, 320 k-points, 320-point k-mesh for the density and further k-points of its own for the field's response): 48 s on 4 vCPUs (AMD EPYC).", "pydefect, finite-size charge corrections, 37 runs: 2 to 3 s each on 4 vCPUs, summing to 91 s.", "Its runs, timed or not, include those on the perfect crystal, and any on an element, but not those behind its hull of competing phases."]}}